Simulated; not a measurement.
{"formula": "Mg2InSn2", "space_group": "P4/mbm", "property": "orbital make-up of the electronic states", "method": {"name": "r²SCAN, with Löwdin's projections of the states", "program": "our DFT code", "known_error": "In our tests on 61 crystals, our DFT code and VASP agreed within 0.05 eV on a centre and 1 point on a share nine times in ten, but another choice of orbitals often changes a share by 10 to 60% of itself, and typically moves a centre by 0.1 eV, or by 0.3 for an early metal's d and 0.7 for a metal's p."}, "notes": ["Our DFT code projects the states on free atoms' orbitals, made orthogonal by Löwdin's method, and our own script averages over energy, so counts and shares are approximate.", "A shell's centre is the mean energy of the middle 80% of its filled states, over all its element's atoms, and its marks are the means around their 10% and 90% points. Its count includes its share of the bonds, so a formally empty shell has one too.", "Energies are from the Fermi level, and states are counted down to −17 eV. A shell may have gaps between its marks, so its centre is a mean and needn't be a level. Weight in a distant band can pull a mark far out, and the centre too.", "Densities of states are of both spins, and are converged to about 5%, except beside narrow peaks and in dips. Those at the Fermi level are averaged over about 0.1 eV, so beside a steep edge they take in its tail.", "The rest of the states lies in shells that aren't named, such as most elements' outer s, or in no orbital, as between the atoms. Most metals' empty p shells aren't projected on, so their neighbours' counts and shares take in part of that weight.", "These states are calculated without spin–orbit coupling, which would split In 5p and Sn 5p.", "The remaining notes are on the crystal's structure and ground state.", "r²SCAN puts grey tin, the reference for Sn, about 0.1 eV per atom too far below white tin, the metal (against the real difference in Mehl et al., arXiv:2010.07168). So a metal's formation energy can be about 0.1 eV too high for each Sn atom, as our fit to measured intermetallics also finds, with a wide scatter. That changes its energy above the hull only where elemental Sn is a competing phase."], "values": {"filled_shells": {"In 5s": {"electrons_per_atom": 1.5, "centre_eV": -4.67, "lower_mark_eV": -7.7, "upper_mark_eV": -1.2}, "In 5p": {"electrons_per_atom": 1.9, "centre_eV": -3.24, "lower_mark_eV": -8.2, "upper_mark_eV": -0.6}, "Sn 5s": {"electrons_per_atom": 1.6, "centre_eV": -7.31, "lower_mark_eV": -9.6, "upper_mark_eV": -2.5}, "Sn 5p": {"electrons_per_atom": 3.3, "centre_eV": -2.85, "lower_mark_eV": -6.5, "upper_mark_eV": -0.7}}, "states_at_the_fermi_level_per_eV_per_atom": 0.28, "mean_states_per_eV_per_atom_in_ranges_from_the_fermi_level": {"−1.5 to 0 eV": 0.42, "−0.3 to 0 eV": 0.31, "0 to 0.3 eV": 0.35, "0 to 1.5 eV": 0.41}, "shares_at_the_fermi_level_percent": {"Sn 5p": 59, "In 5p": 14, "Sn 5s": 8, "In 5s": 6, "the rest": 13}, "states_at_the_fermi_level_per_eV_per_atom_of_its_element": {"In 5s": 0.085, "In 5p": 0.2, "Sn 5s": 0.054, "Sn 5p": 0.41}}, "structure": {"cell": {"a": 8.885, "c": 3.149}, "sites": [["Mg", "4g", 0.1338, 0.6338, 0], ["In", "2b", 0, 0, 0.5], ["Sn", "4h", 0.3377, 0.8377, 0.5]], "relaxed_in": "r²SCAN", "starting_structure": "a calculated one from the Alexandria database"}, "ground_state": {"method": "r²SCAN", "program": "our DFT code", "energy_above_hull_meV_per_atom": 88, "magnetic_order": "none"}, "notes_on_the_results": {"notes": ["Within 1.5 eV of the Fermi level the density of states, per eV and atom and averaged over about 0.1 eV, is highest (0.55) at −1.10 eV. Within 1.5 eV of the Fermi level it is lowest (0.28) at the Fermi level."]}, "run_times": {"this_property": ["Our DFT code, r²SCAN single point with density of states (10 atoms, 176 k-points, 1,344-point k-mesh for the density of states): 21 s on 16 vCPUs (AMD EPYC)."]}}